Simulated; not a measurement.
{"formula": "Tl3USn2Se6", "space_group": "C2/m", "property": "relaxed structure and formation energy", "method": {"name": "r²SCAN+rVV10", "program": "dft", "known_error": "On compounds of Pa to Cm in our tests, with or without rVV10, it missed over 50 measured formation enthalpies by 0.07 to 0.08 eV per atom and 147 volumes by 2.2% on average. Its competing phases and elements may have used any of our builds. Put on one zero, their energies agreed within 0.13 meV per atom in nine of ten, but about one magnetic run in fifty ended in another state."}, "notes": ["A learned potential took the relaxation's first steps, and DFT finished it. No distortion of lower symmetry was looked for, except any that an order of spins or orbitals brings, so the crystal may be unstable against one.", "The values with spin–orbit coupling rest on a further run, with no atom moved and the spins started along c. All the others leave it out. With Pa to Cm we haven't tested the coupling's effect on the formation energy against measurement, and it can differ much between functionals and between programs.", "The hull is built from a list of measured and predicted phases of these elements, in the same method. Most of those were relaxed by a learned potential and then loosely by DFT, which in a few left the potential's cell as it was.", "In our tests the cohesive energies of Th to Cm missed by up to 1 eV per atom.", "Without spin–orbit coupling, which lowers free atoms of Tl, Pb, Bi and Po, the cohesive energy is too high.", "A label such as Tl1 counts that element's sites, in the structure's order.", "Our list of phases has no other structure of this formula, so none was compared.", "A partly filled 5f shell has several states in r²SCAN, and a calculation can end in one that is up to 0.1 eV per atom above the lowest, with another gap and another ranking of the magnetic orders.", "The moments on uranium are the spins alone, without the orbital moment, which opposes the spin and is usually as large or larger. The real moments on uranium, and their order, may be quite different, or they may vanish.", "Uranium has no stable isotope, so this crystal is radioactive.", "Its gap is called direct or indirect in the zone of the magnetic cell, which is twice as large as the crystal's primitive cell and folds its bands. r²SCAN puts the filled 5f levels of uranium too high and the empty ones too low, so the real gap may be much wider than r²SCAN's.", "r²SCAN+rVV10 can choose the wrong magnetic order, or give one to a crystal that really has none."], "caution": "Some of these results are doubtful; see the notes after them.", "structure": {"cell": {"a": 7.428, "b": 12.747, "c": 7.806, "beta": 108.03}, "sites": [["Tl", "2a", 0, 0, 0], ["Tl", "4g", 0, 0.3281, 0], ["U", "2d", 0, 0.5, 0.5], ["Sn", "4h", 0, 0.1663, 0.5], ["Se", "4i", 0.2625, 0, 0.7151], ["Se", "8j", 0.2232, 0.3441, 0.7053]], "relaxed_in": "r²SCAN+rVV10", "before_relaxation": {"source": "a calculated one from the Alexandria database", "space_group": "C2/m", "cell": {"a": 7.505, "b": 12.916, "c": 7.924, "beta": 108.06}, "sites": [["Tl", "2a", 0, 0, 0], ["Tl", "4g", 0, 0.3305, 0], ["U", "2d", 0, 0.5, 0.5], ["Sn", "4h", 0, 0.1667, 0.5], ["Se", "4i", 0.2627, 0, 0.711], ["Se", "8j", 0.2219, 0.3454, 0.7036]]}}, "values": {"formation_energy_eV_per_atom": -0.763, "energy_above_hull_meV_per_atom": 0, "cohesive_energy_eV_per_atom": 3.78, "band_gap_eV": 0.87, "gap_is_direct": false, "least_direct_gap_eV": 0.93, "density_g_per_cm3": 7.38, "volume_Å3_per_atom": 29.29, "magnetic_order": "antiferromagnetic", "kind_of_order_is_decided_in_this_method": true, "net_moment_μB_per_formula_unit": 0.0, "formation_energy_with_spin_orbit_eV_per_atom": -0.733, "band_gap_with_spin_orbit_eV": 0.78, "dimensions_of_bonding": 3, "is_polar": false, "nearest_neighbours_Å": {"U–Se": 2.76, "Sn–Se": 2.97, "Tl–Se": 3.23}, "neighbours": {"Tl1": "6 Se (4 at 3.25 and 2 at 3.38 Å) [TlSe₆ octahedron, angles 75 to 105°]", "Tl2": "6 Se (4 at 3.23 and 2 at 3.38 Å) [TlSe₆ octahedron, angles 76 to 101°]", "U": "6 Se (4 at 2.76 and 2 at 2.79 Å) [USe₆ octahedron]", "Sn": "6 Se (2 at 2.97, 2 at 2.98 and 2 at 3.01 Å) [SnSe₆ octahedron, angles 80 to 96°]", "Se1": "1 U at 2.79 Å, 2 Sn at 3.01 Å and 3 Tl (2 at 3.23 and 1 at 3.38 Å)", "Se2": "1 U at 2.76 Å, 2 Sn at 2.97 and 2.98 Å and 3 Tl (1 at 3.23, 1 at 3.25 and 1 at 3.38 Å)"}, "lowest_mixture_of_other_formulas": [{"formula": "Tl2USe3", "space_group": "Fddd", "share_of_atoms": 0.5, "formation_energy_eV_per_atom": -1.031, "structure_is_from": "Alexandria"}, {"formula": "SnSe", "space_group": "Pnma", "share_of_atoms": 0.25, "formation_energy_eV_per_atom": -0.478, "structure_is_from": "the Materials Project"}, {"formula": "Tl2SnSe3", "space_group": "Pnma", "share_of_atoms": 0.25, "formation_energy_eV_per_atom": -0.482, "structure_is_from": "the Materials Project"}], "energy_above_that_mixture_meV_per_atom": -8}, "notes_on_the_results": {"notes": ["Through its 6 Se, each Tl shares edges with 6 Tl, 2 U and 4 Sn, and corners with 2 U and 4 Sn. Through its 6 Se, U shares edges with 6 Tl and 6 Sn, and corners with 6 Tl. Through its 6 Se, Sn shares edges with 6 Tl, 3 U and 3 Sn, and corners with 6 Tl.", "The formation energy is relative to hcp Tl, α-U, grey Sn and trigonal Se.", "The relaxed crystal is itself among the listed phases, one from Alexandria.", "Spin–orbit coupling changes the gap by at most a third, and on average narrows the direct gaps by under a third of the least one, so the bands are taken not to be inverted by it. Its band edges weren't searched for again with spin–orbit coupling, so its gap with that may be too wide."]}, "run_times": {"relaxation_and_ground_state": ["The learned potential PET-OMat, first guess at the structure, which DFT may not use (12 atoms): 7 s on 4 vCPUs (AMD EPYC).", "r²SCAN+rVV10 single point, 5 runs (12 atoms): from 17 s (32 k-points, light settings) to 39 s (36 k-points, spin-polarised, light settings) on 4 vCPUs (Intel Xeon), summing to 2.5 min.", "r²SCAN+rVV10 single point, 8 runs (spin-polarised): from 7 s (12 atoms, 42 k-points, light settings) to 62 s (12 atoms, 192 k-points) on 16 vCPUs, summing to 2.8 min.", "r²SCAN+rVV10 relaxation, 4 runs (spin-polarised): from 78 s (12 atoms, 180 k-points, 2 steps) to 3.5 min (24 atoms, 90 k-points, 2 steps) on 16 vCPUs, summing to 8.8 min.", "r²SCAN+rVV10 single point with band energies, 4 runs (24 atoms, spin-polarised): from 18 s (24 k-points, bands at 15 k-points) to 6.6 min (90 k-points, bands at 141 k-points) on 16 vCPUs, summing to 11 min.", "r²SCAN+rVV10+SOC single point with band energies (24 atoms, 24 k-points, bands at 15 k-points): 1.9 min on 16 vCPUs (AMD EPYC).", "Together these used 6.6 vCPU-hours."]}}